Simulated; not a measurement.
{"formula": "Ba2MgSi2O7", "space_group": "P-42_1m", "property": "electric field gradients and quadrupole couplings", "method": {"name": "r²SCAN", "program": "dft", "known_error": "In our tests on 74 crystals, 83 quadrupole couplings of various elements lay typically 10% from the measured ones, and within 25% four times in five, though small ones can be far off."}, "notes": ["The gradients are for atoms at rest. Vzz is the tensor's principal value of largest size. A coupling is the size of eQVzz/h, for the isotope's tabulated quadrupole moment Q (Stone, IAEA, INDC(NDS)-0833, 2021). A site's number counts its element's sites in the structure's order.", "The remaining notes are on the crystal's structure and ground state.", "The gap in r²SCAN is typically 20 to 30% too narrow, by our tests."], "caution": "Some of these results are doubtful; see the notes after them.", "values": {"sites": {"Ba": {"Vzz_1e21_V_per_m2": 7.31, "asymmetry": 0.82, "isotope": "137Ba", "quadrupole_coupling_size_MHz": 41.7, "highest_NQR_line_MHz": 23.1}, "Mg": {"Vzz_1e21_V_per_m2": 2.1, "asymmetry": 0.0, "Vzz_axis": "along c", "isotope": "25Mg", "quadrupole_coupling_size_MHz": 10.1, "highest_NQR_line_MHz": 3.03}, "Si": {"Vzz_1e21_V_per_m2": 3.43, "asymmetry": 0.61}, "O1": {"Vzz_1e21_V_per_m2": 7.42, "asymmetry": 0.29, "isotope": "17O", "quadrupole_coupling_size_MHz": 4.59, "highest_NQR_line_MHz": 1.35}, "O2": {"Vzz_1e21_V_per_m2": 4.17, "asymmetry": 0.19, "isotope": "17O", "quadrupole_coupling_size_MHz": 2.58, "highest_NQR_line_MHz": 0.768}, "O3": {"Vzz_1e21_V_per_m2": 4.89, "asymmetry": 0.23, "isotope": "17O", "quadrupole_coupling_size_MHz": 3.03, "highest_NQR_line_MHz": 0.898}}}, "structure": {"cell": {"a": 8.213, "c": 5.424}, "sites": [["Ba", "4e", 0.1647, 0.6647, 0.4899], ["Mg", "2a", 0, 0, 0], ["Si", "4e", 0.3629, 0.8629, 0.0448], ["O", "2c", 0, 0.5, 0.8617], ["O", "4e", 0.3593, 0.8593, 0.7487], ["O", "8f", 0.0778, 0.1944, 0.8226]], "relaxed_in": "r²SCAN", "starting_structure": "a calculated one from the Materials Project"}, "ground_state": {"method": "r²SCAN", "program": "dft", "energy_above_hull_meV_per_atom": 0, "magnetic_order": "none"}, "notes_on_the_results": {"notes": ["Where the asymmetry is near 1, Vzz's sign and axis say little."]}, "run_times": {"this_property": ["r²SCAN single point with electric field gradients (24 atoms, 175 k-points): 7 s on 16 vCPUs (AMD EPYC)."]}}